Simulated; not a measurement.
{"formula": "CaRh2Si2", "space_group": "I4/mmm", "property": "pair of antisites", "of": {"defect": "Rh and Si on each other's sites", "charge": 0}, "method": {"name": "r²SCAN supercell, relaxed in a fixed cell", "program": "dft", "known_error": "It wasn't checked against measurement; in our tests larger cells changed it by up to 0.52 eV, and may change it by more where the two atoms aren't neighbours or leave their sites."}, "notes": ["Two nearby atoms of unlike elements, from among Ca, Rh and Si, were exchanged in a supercell of 60 atoms that repeats every 10.0 Å, and all atoms were relaxed in the fixed cell."], "values": {"energy_to_exchange_two_nearby_atoms_eV": 3.6}, "structure": {"cell": {"a": 4.072, "c": 10.013}, "sites": [["Ca", "2a", 0, 0, 0], ["Rh", "4d", 0, 0.5, 0.25], ["Si", "4e", 0, 0, 0.3726]], "relaxed_in": "r²SCAN", "starting_structure": "a calculated one from the Materials Project"}, "ground_state": {"method": "r²SCAN", "program": "dft", "energy_above_hull_meV_per_atom": 0, "magnetic_order": "none"}, "notes_on_the_results": {"notes": ["The cheapest pair is Rh–Si (2.38 Å), whose exchange takes 3.60 eV.", "The mean distance to the atoms that were nearest to each site goes from 2.38 to 2.46 Å with Si on Rh's site (3 Si and 1 Rh) and from 2.41 to 2.53 Å with Rh on Si's site (2 Si and 3 Rh, which end at 2.25 to 2.71 Å).", "A learned potential (PET-OMat) gave DFT its first guesses, and found no other low minimum by pushing the atoms around this pair, leaving aside any in which it goes back. Also relaxed: Ca–Rh (5.20 Å), 2.37 eV higher; Ca–Rh (3.23 Å), 2.70 eV higher. Part of that comparison is only on the relaxation's coarser k-points. A further pair was relaxed only with that potential, which puts Ca–Si (3.15 Å) higher, though it can misrank them."]}, "run_times": {"this_property": ["The learned potential PET-OMat, relaxations of a supercell with an antisite pair, 2 runs (60 atoms): 43 s (3 defect positions) and 76 s (1 defect position) on 16 vCPUs (AMD EPYC).", "r²SCAN relaxation in a fixed cell, 6 runs (60 atoms, 16 k-points): from 43 s to 94 s (both of those: 4 steps) on 16 vCPUs, summing to 6.4 min.", "r²SCAN single point, 10 runs (60 atoms): from 60 s (16 k-points, spin-polarised) to 3.5 min (144 k-points) on 16 vCPUs (AMD EPYC), summing to 16 min.", "r²SCAN single point, 2 runs (5 atoms): 5 s (192 k-points) and 11 s (1,728 k-points) on 4 vCPUs (AMD EPYC).", "Together these used 6.4 vCPU-hours.", "Its runs, timed or not, include those on the perfect crystal."]}}